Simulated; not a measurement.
{"formula": "V6Ga2C", "space_group": "I4/mmm", "property": "magnetic ground state among collinear orders", "method": {"name": "r²SCAN", "program": "dft", "known_error": "On metals of V to Ni other than oxides and halides in our tests, it told rightly whether a magnet has a net moment or is an antiferromagnet in 82 of 96, made strong magnets' net moments 14% too large on average, and gave moments to 13 of 22 that have no magnetic order. Its competing phases and elements may have used any of our builds. Put on one zero, their energies agreed within 0.13 meV per atom in nine of ten, but about one magnetic run in fifty ended in another state."}, "notes": ["The moments are spins alone, and a site's is that within a sphere whose radius is about 0.4 of its atom's shortest bond.", "A label such as V2 counts that element's sites, in the structure's order.", "Plain r²SCAN's moments in the antiferromagnetic metals that we tested were about right where the measured ones are large, but 1 to 2 μB too high where those are about 2 μB or less. Plain r²SCAN also gives moments, small or large, to many metals that have no magnetic order."], "caution": "Some of these results are doubtful; see the notes after them.", "structure": {"cell": {"a": 5.741, "c": 6.994}, "sites": [["V", "4e", 0, 0, 0.2824], ["V", "8h", 0.2516, 0.2516, 0], ["Ga", "4d", 0, 0.5, 0.25], ["C", "2a", 0, 0, 0]], "relaxed_in": "r²SCAN", "starting_structure": "a calculated one from the Alexandria database"}, "values": {"magnetic_order": "antiferromagnetic", "kind_of_order_is_decided_in_this_method": true, "net_moment_μB_per_formula_unit": 0.0, "site_moments_μB": {"V2": [0.5, -0.5]}, "list_of_orders": [{"order": "the ground state's order (spins opposed in all of the V2–V2 pairs at 2.75 Å and all at 2.90 Å)", "energy_meV_per_magnetic_atom": -4.0}, {"order": "spins opposed in all of the V2–V2 pairs at 2.75 Å and none at 2.90 Å", "energy_meV_per_magnetic_atom": -3.4}, {"order": "no moments", "energy_meV_per_magnetic_atom": 0}]}, "ground_state": {"method": "r²SCAN", "program": "dft", "energy_above_hull_meV_per_atom": 62}, "notes_on_the_results": {"notes": ["By their coarse meshes of k-points, the list's energies can be several meV off.", "The crystal's relaxation began in space group Immm with 9 atoms in the primitive cell, and ended within 0.03 Å of the higher symmetry of space group I4/mmm.", "Spins are opposed in all of the V2–V2 pairs at 2.85 Å and in all at 2.89 Å. The spins form alternating (110) layers, 2.0 Å apart. DFT often gives a metal weak moments that the real one lacks, so this one's may not be real.", "This is the lowest state found from nine collinear starts. The list's distances and energies, per magnetic atom, are from rougher runs with fewer k-points, on the structure relaxed from parallel spins. With the two compared states relaxed and with the full k-points, this state lies 10.4 meV per magnetic atom below the state without moments. The atoms that count as magnetic here are 2/3 of the V."]}}